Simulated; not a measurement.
{"formula": "Ni3Sn(PO4)4", "space_group": "Pm", "property": "surface energy and band edges", "of": {"face": "(0 1 0)", "terminations": ["2 O, with Ni2P2O4 at 1.22 Å beneath it as cut", "O, with O at 0.10 Å and NiSnP2O4 at 1.27 Å beneath it as cut"]}, "method": {"name": "r²SCAN on a slab, with HSE06 for the band edges that are marked so", "program": "dft", "known_error": "Magnets with a gap are untested, and on ten faces of other crystals ionisation energies were on average 0.8 eV too low in r²SCAN and 0.4 eV off in HSE06, and up to 1.7 and 1.1 too low."}, "notes": ["The slab was started in the crystal's magnetic order, and no other was tried at the face.", "The band edges given are the crystal's own.", "The surface stress is rough: in our test on one face of a metal, it went from 0.8 to 1.9 N/m with the mesh and the thickness.", "The moments are sizes, for each element's outermost atoms, however deep those lie. Each is within a sphere whose radius is about 0.4 of its atom's shortest bond, so a change in that bond at the face changes the value by that alone.", "The cut breaks 6.5 Ni–O (1.92 to 2.06 Å) and 2.2 Sn–O (2.04 Å) bonds per nm², for the two new faces together.", "The slab's two sides differ, so its energy and stress are their means, and any pair of numbers is in the order of the terminations.", "The slab's atoms weren't shaken in DFT, so any distortion that orders the orbitals at the face may have been missed. In our tests with a U on six faces whose ions have a choice of orbitals, shaking lowered two surface energies, by 12 and 23%.", "The slab is bare and stoichiometric. A learned potential (PET-OMat) chose its cut and starting positions, from which r²SCAN relaxed it, with its middle held. A reconstruction may have been missed.", "The values leave out spin–orbit coupling.", "The remaining notes are on the crystal's structure and ground state.", "r²SCAN can choose the wrong magnetic order, or give one to a crystal that really has none."], "caution": "Some of these results are doubtful; see the notes after them.", "structure": {"cell": {"a": 4.738, "b": 5.725, "c": 9.668, "beta": 90.48}, "sites": [["Ni", "1a", 0, 0, 0], ["Ni", "1a", 0.367, 0, 0.5003], ["Ni", "1b", 0.5069, 0.5, 0.9523], ["Sn", "1b", 0.8703, 0.5, 0.4492], ["P", "1a", 0.5422, 0, 0.8229], ["P", "1a", 0.8184, 0, 0.3069], ["P", "1b", 0.0516, 0.5, 0.1258], ["P", "1b", 0.311, 0.5, 0.6452], ["O", "1a", 0.1285, 0, 0.3371], ["O", "1a", 0.2215, 0, 0.8432], ["O", "1a", 0.5893, 0, 0.6687], ["O", "1a", 0.7543, 0, 0.1531], ["O", "1b", 0.1161, 0.5, 0.2822], ["O", "1b", 0.2611, 0.5, 0.7991], ["O", "1b", 0.6254, 0.5, 0.6162], ["O", "1b", 0.7304, 0.5, 0.1112], ["O", "2c", 0.1569, 0.2934, 0.568], ["O", "2c", 0.2015, 0.2888, 0.0577], ["O", "2c", 0.6614, 0.2086, 0.3819], ["O", "2c", 0.698, 0.2099, 0.8946]], "relaxed_in": "r²SCAN", "starting_structure": "a calculated one from the Alexandria database", "slab": {"atoms": 144, "thickness_A": 17.2, "surface_cell": {"a": 9.48, "b": 10.73, "gamma": 64.3}}}, "values": {"mean_surface_energy_J_per_m2": 0.54, "ionisation_energy_eV": [8.12, 7.37], "electron_affinity_eV": [7.72, 6.97], "ionisation_energy_hse06_eV": [9.4, 8.44], "electron_affinity_hse06_eV": [7.87, 6.92], "work_function_eV": [7.85, 7.11], "mean_tensile_surface_stress_averaged_over_directions_N_per_m": -0.4, "outer_atoms_move_out_from_slab_middle_A": [{"O": {"least": -0.22, "greatest": -0.02}}, {"O": -0.21}], "moment_within_spheres_of_topmost_atoms_μB": [{"Ni": {"least": 0.93, "greatest": 1.81}}, {"Ni": 1.0}], "their_moment_within_spheres_in_the_crystal_μB": [{"Ni": {"least": 1.02, "greatest": 1.67}}, {"Ni": 1.02}]}, "ground_state": {"method": "r²SCAN", "program": "dft", "energy_above_hull_meV_per_atom": 72, "magnetic_order": "antiferromagnetic"}, "notes_on_the_results": {"notes": ["The slab has next to no gap. That may be because its faces have states of their own or charge passes between them, but also because its d or f electrons have filled other orbitals than in the crystal, so all its values are doubtful.", "HSE06 was run on a mesh that is coarse for a slab with no gap, so its band edges are less sure.", "In r²SCAN+U (U = 2.4 eV on Ni) the crystal is a metal. Here it's relaxed and cut without the U, which our slabs keep only for closed shells, or for magnets with a clear gap. The slab's d or f electrons may still have settled in other orbitals than the crystal's, which isn't checked directly.", "Another cut of this face, which the learned potential puts about as low or lower, wasn't calculated to the end or failed a check.", "The remaining notes are on the crystal's structure and ground state.", "In its magnetic order, a distortion strains the crystal by up to 0.3% and shifts atoms by up to 0.07 Å, which is averaged out in the structure that is given.", "Without a U, the gap in r²SCAN of a compound with moments on an open d shell can be several times too narrow."]}, "run_times": {"this_property": ["The learned potential PET-OMat, first guess at the structure, which DFT may not use (48 atoms): 18 s on 4 vCPUs (Intel Xeon).", "The learned potential PET-OMat, screening and relaxations of candidate slabs, 5 runs: from 12 s (at most 96 atoms) to 23 min (at most 200 atoms, 10 faces) on 16 vCPUs (AMD EPYC), summing to 42 min.", "r²SCAN single point, 20 runs (spin-polarised): from 64 s (48 atoms, 4×4×4 k-mesh) to 33 min (144 atoms, 36 k-points, cell with vacuum) on 16 vCPUs, summing to 3.2 h.", "r²SCAN single point, 4 runs (spin-polarised, cell with vacuum): from 19 min (144 atoms, 64 k-points) to 76 min (240 atoms, 30 k-points) on 32 vCPUs, summing to 2.8 h.", "r²SCAN relaxation in a fixed cell, 8 runs (spin-polarised, cell with vacuum): from 4.7 min (96 atoms, 16 k-points, 4 steps) to 19 min (144 atoms, 25 k-points, 8 steps) on 16 vCPUs, summing to 82 min.", "r²SCAN relaxation in a fixed cell (240 atoms, 16 k-points, spin-polarised, cell with vacuum, 5 steps): 11 min on 32 vCPUs (AMD EPYC).", "r²SCAN single point with band energies, 3 runs (spin-polarised): from 24 s (48 atoms, 18 k-points, bands at 1 k-point) to 18 min (144 atoms, 36 k-points, bands at 14 k-points, cell with vacuum) on 16 vCPUs (AMD EPYC), summing to 20 min.", "r²SCAN single point with band energies, 2 runs (spin-polarised, cell with vacuum): 14 min (144 atoms, 64 k-points, bands at 20 k-points) and 30 min (240 atoms, 30 k-points, bands at 14 k-points) on 32 vCPUs.", "HSE06 single point with band energies (48 atoms, 18 k-points, bands at 3 k-points, spin-polarised): 2.4 min on 32 vCPUs (AMD EPYC).", "HSE06 single point, 3 runs (spin-polarised, cell with vacuum): from 11 min (144 atoms, 4 k-points) to 56 min (96 atoms, 6 k-points) on 16 vCPUs (AMD EPYC), summing to 96 min.", "Together these used 238 vCPU-hours.", "These runs were for 5 cuts of its faces together."]}}